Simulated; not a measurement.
{"subject": "Diffusion of one Co adatom on Cu(100) with a quarter monolayer of N", "series": ["Adatoms on Cu(100) with a quarter monolayer of N, in which the adatom changes", "Co adatoms on Cu(100), with a quarter monolayer of an adsorbate, in which the adsorbate changes"], "substrate": "The cell has Cu₈₀N₄ and one adatom, in 10.07 × 10.07 Å at 90°, and is 23.9 Å high. It was cut from the fcc crystal (a = 3.561 Å in r²SCAN+rVV10), with close-packed rows along x, and its lowest 32 atoms are held. The added element's arrangement is a chosen model, p(2×2) and begun in the fourfold hollows, and wasn't compared with others, such as mixed, clustered or misfitted ones. The clean slab was relaxed in each semilocal method, also from one random shake, which found nothing lower by over 0.02 eV. No other reconstruction was tried, whatever the real face does.", "method": {"r²SCAN+rVV10": "Plane-wave PAW in the DFT code, with a cutoff of 510 eV (the middle of a smooth one), 3 × 3 k-points centred on Γ, Gaussian smearing of 0.15 eV extrapolated to zero, and a dipole correction. Spin is collinear, with a free moment. Each site and saddle is converged to 0.03 eV/Å on DFT's own forces, and each saddle's DFT curvature along its path is negative or nearly zero, unless a doubt says otherwise. Forces had an SCF tolerance of 1e-6 eV an atom, which is looser than the default. Each energy had the default, and the program's search for lower electronic states.", "PBEsol": "Converged in the same way at its own lattice constant (+0.1%), with a cutoff of 510 eV. Its points began at r²SCAN+rVV10's, and it had no search of its own for other sites or paths.", "RPBE": "Converged in the same way at its own lattice constant (+3.2%), with a cutoff of 510 eV. Its points began at r²SCAN+rVV10's, and it had no search of its own for other sites or paths.", "search": "The learned potential PET-OMat-S v1.0.0, corrected to this case's 36 r²SCAN+rVV10 points, proposed the structures. From 9 unlike places it found 4 sites and traced 6 paths between sites. Exchange with the surface's atoms isn't covered. Every energy here is DFT's, but which sites a saddle joins, and the stability of each point in other directions, rest on that corrected potential.", "left_out": "The energies have no zero-point or thermal part, and no spin–orbit coupling. The cell is neutral, and the surface has no defects but those named."}, "known_errors": ["No measurement on a strained, capped, alloyed or partly covered metal was compared. Against 87 measured barriers on flat faces, mostly of metals, r²SCAN+rVV10's median error is 26% (0.08 eV), more often too high than too low, which misses our mark of 20%. Between cases that share an adatom or a substrate and differ by over 0.1 eV, it has the right order in 169 of 186 pairs, with a mean error of 47% of the mean difference. The measurements have errors too, and those of different laboratories sometimes differ severalfold. On the 67 that all three have, the median errors are 25% in r²SCAN+rVV10, 26% in PBEsol and 19% in RPBE.", "Against 26 measured adsorption energies of metal atoms, nearly all on metals, r²SCAN+rVV10's median error is 26% (0.53 eV; always guessing the measured median gives 15%), and it binds too strongly in 21. That misses our mark of 10%.", "A harder search from other starts, begun on another potential, was made for 24 random cases of this sort. It changed none of 31 barriers by over 0.03 eV, and 2 more had a value in only one of the searches. Rearranged structures are only met by chance, and it met one over 0.1 eV below the usual search's lowest in 1 of those cases. In one its lowest site was 1.6 eV (20%) higher.", "In 15 random cases on flat metals, two more layers with a finer k-mesh and more vacuum changed barriers by a mean of 0.01 eV (2% of their mean size) and at most 0.03 eV, and adsorption energies by a mean of 0.04 eV (1% or less of their mean size) and at most 0.14 eV. In 1 case the larger cell gave no barrier. In one more the two cells' lowest sites were unlike structures, 2.8 eV apart.", "In 11 random cases on flat metals, a wider cell changed barriers by a mean of 0.01 eV (3% of their mean size) and at most 0.07 eV, and adsorption energies by a mean of 0.04 eV (1% of their mean size) and at most 0.11 eV. In one more the two cells' lowest sites were unlike structures, 1.1 eV apart."], "meanings": "An adsorption energy is from the clean slab and the free atom, and is negative where the atom binds. A barrier for hopping is the highest saddle on the lowest route that was found from the adatom's lowest site to a copy of it, less that site's energy. A structure counts as rearranged, and not as a site, if an atom of the slab has left its place, or if the adatom lies over 2 Å below where it would touch the slab from above (by covalent radii). The capping N isn't counted in that height, so a site may lie between the caps or under them. At a site the N may have moved to the next hollow, but not off the slab.", "doubts": ["Some of these results are doubtful; see the notes after them."], "energies_eV": {"barrier for hopping, in the easiest direction": {"r²SCAN+rVV10": 0.26, "PBEsol": 0.364, "RPBE": 0.406}, "adsorption energy": {"r²SCAN+rVV10": -3.188, "PBEsol": -3.963, "RPBE": -2.951}, "adsorption energy in the rearranged structure": {"r²SCAN+rVV10": -3.498}}, "agreement_between_methods": ["The barrier for hopping spans 0.146 eV among these 3 methods, or 43% of their mean size.", "The adsorption energy spans 1.012 eV among these 3 methods, or 30% of their mean size.", "They agree on the sign of each energy that more than one of them gives."], "rates_per_second": {"about": "At 25, 100, 250 and 400 °C, for crossing one copy of that saddle from the site that its barrier counts from, by transition-state theory with no tunnelling or recrossing. The prefactors haven't been checked against measurements, and an error of 0.1 eV in a barrier changes a rate 49-fold at 25 °C and 5.6-fold at 400 °C.", "hopping, in the easiest direction": {"prefactor": "6.2e12, 7.8e12, 1.1e13, 1.4e13 (assumed to be kT/h, so these rates may be tenfold off or more)", "r²SCAN+rVV10": "2.5e8, 2.4e9, 3.4e10, 1.6e11", "PBEsol": "4.4e6, 9.4e7, 3.4e9, 2.6e10", "RPBE": "8.5e5, 2.6e7, 1.3e9, 1.3e10", "fastest_over_slowest": "2.9e2, 94, 25, 12"}}, "routes_in_r²SCAN+rVV10": {"barrier for hopping, in the easiest direction": "Routes of this height span the whole plane. On the corrected potential one of them has 5 moves, of 1.5, 1.4, 1.5, 0.5 and 0.5 Å, and advances by (-5.0, 0.0) Å. At its highest saddle it is mostly the surface's atoms that move."}, "sites_and_saddles_in_r²SCAN+rVV10": {"lowest site": {"nearest_neighbours_A": "1 N at 1.67, 2 Cu at 2.36", "height_over_the_clean_slab's_outermost_atom_A": 1.21, "most_displaced_atom_of_the_slab": "N, by 1.61 Å, with its neighbours 1 Co at 1.67, 2 Cu at 1.87 Å", "adatom's_Bader_charge_e": 0.52, "adatom's_Hirshfeld_moment_muB": 1.82, "cell's_moment_muB": 1.84, "change_in_the_work_function_eV": -0.19, "atoms_around_the_adatom_A": "Co 0.00 0.00 0.00; N 0.00 1.65 -0.26; Cu -1.28 -0.93 -1.75; Cu 1.28 -0.93 -1.75; Cu 1.32 1.64 -1.59; Cu -1.32 1.65 -1.59; Cu 0.00 0.37 -3.47; Cu -1.29 -3.36 -1.65; Cu 1.29 -3.36 -1.65; Cu 0.00 -2.17 -3.50; Cu -3.73 -0.96 -1.66; Cu 3.73 -0.96 -1.66"}, "saddle of the hop": {"energy_over_the_lowest_site_eV": 0.26, "nearest_neighbours_A": "1 N at 1.69, 1 Cu at 2.31, 1 Cu at 2.41", "height_over_the_clean_slab's_outermost_atom_A": 1.39, "most_displaced_atom_of_the_slab": "N, by 0.97 Å, with its neighbours 1 Co at 1.69, 1 Cu at 1.85, 1 Cu at 1.93 Å", "adatom's_Bader_charge_e": 0.53, "adatom's_Hirshfeld_moment_muB": 1.9, "cell's_moment_muB": 2.05, "change_in_the_work_function_eV": -0.41, "adatom's_rough_share_of_the_motion_along_the_path": 0.17, "atoms_around_the_adatom_A": "Co 0.00 0.00 0.00; N 1.48 0.53 -0.62; Cu -0.39 -1.05 -2.02; Cu -0.23 1.53 -1.85; Cu 2.13 -0.89 -1.75; Cu 2.32 1.67 -1.80; Cu -2.79 -1.03 -1.82; Cu -2.70 1.55 -1.80; Cu 0.97 0.30 -3.70; Cu -0.38 -3.46 -1.85; Cu -1.56 0.29 -3.69"}, "other site 1": {"energy_over_the_lowest_site_eV": 0.039, "place": "0.5 Å from a bridge", "nearest_neighbours_A": "1 N at 1.83, 2 Cu at 2.36, 2 Cu at 2.73", "height_over_the_clean_slab's_outermost_atom_A": 1.23, "most_displaced_atom_of_the_slab": "N, by 0.44 Å", "adatom's_Bader_charge_e": 0.53, "adatom's_Hirshfeld_moment_muB": 2.07, "cell's_moment_muB": 2.25, "change_in_the_work_function_eV": -0.47, "atoms_around_the_adatom_A": "Co 0.00 0.00 0.00; N 0.00 1.64 -0.83; Cu 1.35 0.60 -1.84; Cu -1.36 0.60 -1.84; Cu 1.27 -1.83 -1.57; Cu -1.28 -1.83 -1.57; N 0.00 -3.21 -1.27; Cu 0.00 -0.70 -3.54; Cu 1.23 3.04 -1.62; Cu -1.23 3.04 -1.62; Cu 0.00 1.84 -3.59; Cu 3.76 0.50 -1.71; Cu -3.76 0.50 -1.71"}, "rearranged structure": {"energy_over_the_lowest_site_eV": -0.31, "nearest_neighbours_A": "1 N at 1.71, 1 N at 1.83, 1 Cu at 2.40, 1 Cu at 2.41", "height_over_the_clean_slab's_outermost_atom_A": 1.4, "most_displaced_atom_of_the_slab": "N, by 2.04 Å, with its neighbours 1 Co at 1.71, 1 Cu at 1.87, 1 Cu at 1.88 Å", "adatom's_Bader_charge_e": 0.81, "adatom's_Hirshfeld_moment_muB": 1.96, "cell's_moment_muB": 1.9, "change_in_the_work_function_eV": -0.28, "atoms_around_the_adatom_A": "Co 0.00 0.00 0.00; N -1.64 -0.03 -0.50; N 1.54 -0.01 -0.99; Cu 0.37 1.32 -1.97; Cu 0.36 -1.34 -1.97; Cu -2.18 1.25 -1.76; Cu -2.20 -1.30 -1.76; Cu 2.85 1.22 -1.81; Cu 2.84 -1.26 -1.81; Cu -0.95 -0.02 -3.69; Cu 1.58 -0.02 -3.76"}}, "clean_surface": {"work_function_eV": {"r²SCAN+rVV10": 5.04, "PBEsol": 5.04, "RPBE": 4.76}, "top_layer's_d_band_centre_from_the_Fermi_level_eV": {"r²SCAN+rVV10": {"Cu": -2.86}}}, "free_atom": {"moment_muB": {"r²SCAN+rVV10": 3.0, "PBEsol": 3.0, "RPBE": 3.0}}, "notes_on_the_results": {"doubts": ["The search met a structure in which the atom has gone beneath the surface, or displaced or reacted with its atoms, and which is 0.31 eV lower in r²SCAN+rVV10. So any barriers are those of a metastable adatom, and the barrier to that structure, which wasn't calculated, may be lower."]}, "run_times": ["r²SCAN+rVV10 relaxation of a bulk metal in the DFT code (1 atoms): 8 s on 8 vCPUs (AMD EPYC).", "r²SCAN+rVV10 relaxation of a clean slab (84 atoms): 502 s on 16 vCPUs (AMD EPYC).", "search for sites and paths on the learned potential PET-OMat-S v1.0.0 (85 atoms): 858 s on 8 vCPUs (AMD EPYC).", "r²SCAN+rVV10 single points that steer the search in the DFT code, 7 runs (85 atoms): 250 to 2,780 s each on 16 vCPUs (AMD EPYC 9755, Intel Xeon, Intel Xeon 6975P-C).", "search for sites and paths on the learned potential PET-OMat-S v1.0.0, corrected to the DFT points so far, 5 runs (85 atoms): 185 to 579 s each on 8 vCPUs (AMD EPYC, Intel Xeon).", "r²SCAN+rVV10 points that settle a minimum, and its search for lower states, in the DFT code, 3 runs (85 atoms): 909 to 3,867 s each on 16 vCPUs (AMD EPYC, Intel Xeon).", "r²SCAN+rVV10 points that settle a saddle, and its search for lower states, in the DFT code, 4 runs (85 atoms): 1,058 to 8,966 s each on 16 vCPUs (AMD EPYC, Intel Xeon).", "r²SCAN+rVV10 single point of a clean slab, with the search for lower states, in the DFT code (84 atoms): 523 s on 16 vCPUs (AMD EPYC).", "r²SCAN+rVV10 states of a free atom in the DFT code (1 atoms): 152 s on 8 vCPUs (AMD EPYC).", "PBEsol relaxation of a bulk metal in the DFT code (1 atoms): 7 s on 8 vCPUs (AMD EPYC).", "PBEsol relaxation of a clean slab, 2 runs (84 atoms): 21 to 296 s each on 16 vCPUs (AMD EPYC).", "PBEsol single point of a clean slab, with the search for lower states, in the DFT code (84 atoms): 490 s on 16 vCPUs (AMD EPYC).", "PBEsol states of a free atom in the DFT code (1 atoms): 52 s on 8 vCPUs (AMD EPYC).", "PBEsol points that settle a minimum, and its search for lower states, in the DFT code, 2 runs (85 atoms): 816 to 940 s each on 16 vCPUs (Intel Xeon).", "PBEsol points that settle a saddle, and its search for lower states, in the DFT code, 3 runs (85 atoms): 1,126 to 2,248 s each on 16 vCPUs (Intel Xeon).", "RPBE relaxation of a bulk metal in the DFT code (1 atoms): 6 s on 8 vCPUs (AMD EPYC).", "RPBE relaxation of a clean slab, 2 runs (84 atoms): 31 to 371 s each on 16 vCPUs (AMD EPYC).", "RPBE single point of a clean slab, with the search for lower states, in the DFT code (84 atoms): 537 s on 16 vCPUs (AMD EPYC).", "RPBE states of a free atom in the DFT code (1 atoms): 26 s on 8 vCPUs (AMD EPYC).", "RPBE points that settle a minimum, and its search for lower states, in the DFT code, 2 runs (85 atoms): 1,219 to 1,563 s each on 16 vCPUs (Intel Xeon).", "RPBE points that settle a saddle, and its search for lower states, in the DFT code, 3 runs (85 atoms): 1,456 to 3,103 s each on 16 vCPUs (AMD EPYC, Intel Xeon)."]}